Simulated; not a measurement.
{"formula": "ReSeS", "space_group": "P-1", "property": "one free layer's structure and bands, and the energy to peel it off the crystal", "method": {"name": "r²SCAN+rVV10, with HSE06 for the gap that is marked so", "program": "dft", "known_error": "In our tests its exfoliation energies lay within the wide scatter of measurements for three crystals and 35% under the one measurement for a fourth, the gaps of 11 monolayers were on average a fifth narrower than tunnelling spectra give on a substrate (which itself narrows them), and the ionisation energies of three dichalcogenides were within 0.15 eV of the usual values on a substrate, so that with the narrow gaps their affinities came out 0.4 to 0.6 eV too large, while wide-gap BN's ionisation energy was 1.5 eV too small. Those tests were all without HSE06."}, "notes": ["Here k is in the reciprocal vectors of the layer's cell.", "The layer's other figures leave out spin–orbit coupling.", "The shortest contact between the crystal's layers is S–S.", "The layer was relaxed with about 14 Å of vacuum between its images, keeping its symmetry, and wasn't tested for distortions or unstable vibrations. Its cell is converged to about 0.3% by its stress, with any steps made between relaxations in fixed cells.", "The space group and the ground state are the bulk crystal's, as are the sizes of the errors in the later notes, though their warnings about the method hold for the layer too.", "The remaining notes are on the crystal's structure and ground state.", "The gap in r²SCAN+rVV10 is typically 20 to 30% too narrow, by our tests.", "With spin–orbit coupling a gap in r²SCAN+rVV10 is usually too narrow, so it needn't be nearer the real one than the gap without."], "caution": "Some of these results are doubtful; see the notes after them.", "structure": {"free_layer": {"layer_group_in_its_standard_setting": "p-1", "cell": {"a": 6.484, "b": 6.645, "gamma": 118.58}, "columns": ["element", "x", "y", "height_Å"], "atoms": [["Re", 0.5672, 0.8195, -0.06], ["Re", 0.9906, 0.794, -0.018], ["Re", 0.0094, 0.206, 0.018], ["Re", 0.4328, 0.1805, 0.06], ["Se", 0.3532, 0.4344, -1.447], ["Se", 0.8177, 0.4058, -1.29], ["Se", 0.1823, 0.5942, 1.29], ["Se", 0.6468, 0.5656, 1.447], ["S", 0.8558, 0.9425, -1.74], ["S", 0.3174, 0.8972, -1.536], ["S", 0.6826, 0.1028, 1.536], ["S", 0.1442, 0.0575, 1.74]], "relaxed_in": "r²SCAN+rVV10"}, "bulk_crystal": {"cell": {"a": 6.484, "b": 6.645, "c": 6.549, "alpha": 90.24, "beta": 104.97, "gamma": 118.58}, "sites": [["Re", "2i", 0.0105, 0.2066, 0.0027], ["Re", "2i", 0.4358, 0.182, 0.0085], ["Se", "2i", 0.2526, 0.6278, 0.207], ["Se", "2i", 0.2745, 0.3972, 0.7686], ["S", "2i", 0.2332, 0.8553, 0.755], ["S", "2i", 0.2396, 0.1032, 0.2775]], "relaxed_in": "r²SCAN+rVV10", "starting_structure": "a calculated one from the Open Quantum Materials Database"}}, "values": {"exfoliation_energy_meV_per_Å2": 21.2, "exfoliation_energy_meV_per_atom": 67, "layer_band_gap_eV": 1.34, "layer_gap_is_direct": null, "layer_least_direct_gap_eV": 1.38, "layer_least_direct_gap_at": "a point near k = (0.05, −0.03)", "layer_band_gap_hse06_eV": 1.82, "layer_band_gap_with_spin_orbit_eV": 1.25, "layer_ionisation_energy_eV": 5.73, "layer_electron_affinity_eV": 4.39, "layer_magnetic_order": "none", "layer_thickness_between_outermost_nuclei_Å": 3.48, "layer_strain_when_freed_percent": 0.0, "layer_spacing_in_the_crystal_Å": 6.25, "shortest_contact_between_layers_Å": 3.54}, "ground_state": {"method": "r²SCAN+rVV10", "program": "dft", "energy_above_hull_meV_per_atom": 0, "magnetic_order": "none"}, "notes_on_the_results": {"notes": ["The layer's gap comes out indirect, with its valence top at a point near k = (0.1, −0.05) and its conduction bottom at Γ, but by under 0.1 eV, too little for the method to settle.", "In HSE06, by the DFT code, at the same positions and without spin–orbit coupling, the layer's gap is 1.82 eV, direct or nearly so. The crystal's gap in HSE06 is 1.61 eV.", "In the DFT code's r²SCAN+rVV10, the layer's gap is 1.25 eV with spin–orbit coupling and 1.34 eV without."]}, "run_times": {"this_property": ["r²SCAN+rVV10 single point, 7 runs (12 atoms, 80 k-points): 6 to 11 s each on 16 vCPUs, summing to 54 s.", "r²SCAN+rVV10 single point, 3 runs (12 atoms, cell with vacuum): from 7 s (12 k-points) to 19 s (16 k-points) on 4 vCPUs, summing to 37 s.", "r²SCAN+rVV10 relaxation in a fixed cell, 4 runs (12 atoms, 16 k-points, cell with vacuum): from 7 s (5 steps) to 11 s (4 steps) on 16 vCPUs, summing to 36 s.", "r²SCAN+rVV10 single point with band energies, 8 runs (12 atoms, 16 k-points, cell with vacuum): from 6 s (bands at 9 k-points) to 26 s (bands at 17 k-points) on 16 vCPUs, summing to 1.7 min.", "HSE06 single point with band energies (12 atoms, 16 k-points, bands at 3 k-points, cell with vacuum): 18 s on 32 vCPUs (AMD EPYC).", "HSE06 single point with band energies (12 atoms, 80 k-points, bands at 4 k-points): 32 s on 16 vCPUs (AMD EPYC).", "r²SCAN+rVV10+SOC single point with band energies (12 atoms, 12 k-points, bands at 16 k-points, cell with vacuum): 15 s on 16 vCPUs (AMD EPYC).", "Together these used 76 vCPU-minutes."]}}